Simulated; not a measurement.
{"series": "Films of LaSn3 (space group Pm-3m) with diffuse faces", "what_changes": "the face and the current's direction", "about": "These values are gathered from the members' own records, and the series may have further members that aren't given here. A pair of members is compared in the methods that have both. The methods disagree on it if two put it in opposite orders, each by more than any stated margin, and it's otherwise too close to tell if one is within that margin. Signs are counted likewise. A percentage is null where the mean size is within the margin. Agreement between methods doesn't show that they're right.", "quantities": [{"quantity": "the resistivity at 10 nm and 295 K, in µΩ cm", "methods_and_checks": ["Plane-wave PAW DFT, on perfect crystals, each at its functional's own 0 K lattice. Each film or square line is a flawless single crystal at 295 K, with the bulk's bands, and with walls that are assumed to scatter every electron diffusely. Grain boundaries, liners, surface states and confinement are left out, so the narrowest widths only show that model's limit. It's solved in the relaxation-time approximation, in which each state takes the transport time of the nearest patch of the Fermi surface in the bulk's full Boltzmann solution for scattering by phonons. A mean is over 192 evenly spread orientations, as for long grains in series. This model passed its lab check on elemental metals' films. With diffuse faces the main method differed from 16 measured rises in resistivity of thin single-crystal films, of 6 elemental metals and nearly all from one laboratory, by 39% on average (12 too low), where our limit for passing is 50%, and gave about half of the one magnet's. It differed from 12 less certain values by a factor of 1.5 on average. An earlier study of this model missed a stricter limit on more films. Lines are unchecked. No compound has a firm check. The indices count a conventional cell whose a, b and c are 4.80, 4.80 and 4.80 Å. Its lattice has imaginary harmonic phonons at 295 K in r²SCAN with spin–orbit coupling, of up to 2.4i meV. Whether the real crystal keeps this structure wasn't calculated."], "members": [{"member": "(001), with the current along [100]", "r²SCAN": 31.7, "PBEsol": 24.1, "RPBE": 29.3}, {"member": "(001), with the current at right angles to [100]", "r²SCAN": 31.7, "PBEsol": 24.1, "RPBE": 29.3}, {"member": "(110), with the current along [001]", "r²SCAN": 31.7, "PBEsol": 24.1, "RPBE": 29.3}, {"member": "(110), with the current at right angles to [001]", "r²SCAN": 30.7, "PBEsol": 23.1, "RPBE": 28.2}, {"member": "(111), with the current along [10-1]", "r²SCAN": 30.9, "PBEsol": 23.3, "RPBE": 28.4}, {"member": "(111), with the current at right angles to [10-1]", "r²SCAN": 30.9, "PBEsol": 23.3, "RPBE": 28.4}], "agreement": {"margin": 0.3, "all methods": {"on_each_member's_sign": {"agree": 6, "disagree": 0}, "on_each_pair's_order": {"agree": 9, "disagree": 0, "too_close_to_tell": 6}}, "PBEsol against r²SCAN": {"on_each_member's_sign": {"agree": 6, "disagree": 0}, "on_each_pair's_order": {"agree": 9, "disagree": 0, "too_close_to_tell": 6}, "mean_difference": -7.6, "mean_absolute_difference_as_percent_of_the_mean_size": 24.3, "mean_absolute_difference_in_changes_between_members_as_percent_of_their_mean_size": 0.0}, "RPBE against r²SCAN": {"on_each_member's_sign": {"agree": 6, "disagree": 0}, "on_each_pair's_order": {"agree": 9, "disagree": 0, "too_close_to_tell": 6}, "mean_difference": -2.45, "mean_absolute_difference_as_percent_of_the_mean_size": 7.8, "mean_absolute_difference_in_changes_between_members_as_percent_of_their_mean_size": 11.0}}}]}